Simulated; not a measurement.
{"formula": "KTl3F6", "space_group": "I4/m", "property": "refractive index and optical absorption", "method": {"name": "r²SCAN by independent particles, moved to HSE06's gap, without excitons, local fields, phonons or spin–orbit coupling", "program": "dft", "known_error": "In our tests on 54 crystals with direct gaps over 1.2 eV, it missed the refractive index measured below the gap by 3% on average, while Abbe numbers were about a quarter too high, and absorption near the edge was often only half the measured."}, "notes": ["If p, d or f levels of Tl form a band edge, spin–orbit coupling mixes them, which can brighten a weak or forbidden transition, though not one that parity forbids, and can shrink the spread between polarisations.", "The onsets rest on HSE06's gap, which is too narrow in such halides, and leave out excitons, which lower a real edge and so take back part of that error. In our tests on five, that gap lay from 1.5 eV under the measured edge of absorption to 0.3 above it.", "Coordinates of k are in the reciprocal axes of the conventional cell.", "The remaining notes are on the crystal's structure and ground state.", "The gap of a halide in r²SCAN is typically 25 to 35% too narrow, by our tests."], "caution": "Some of these results are doubtful; see the notes after them.", "values": {"refractive_index_at_long_wavelengths": 1.71, "electronic_permittivity": 2.91, "refractive_index_at_589_nm": 1.74, "refractive_index_at_589_nm_by_polarisation": {"across c": 1.74, "along c": 1.75}, "birefringence_at_long_wavelengths": 0.009, "birefringence_at_589_nm": 0.008, "abbe_number": 30, "onset_of_direct_absorption_at_1_per_μm_eV": 4.7, "onset_above_band_gap_eV": 0.19, "onset_of_direct_absorption_at_10_per_μm_eV": 4.81, "direct_absorption_at_589_nm_per_μm": 0, "efficiency_of_an_ideal_solar_cell_0.5_μm_thick_by_direct_absorption_percent": 0.0}, "structure": {"cell": {"a": 6.38, "c": 9.404}, "sites": [["K", "2a", 0, 0, 0], ["Tl", "2b", 0, 0, 0.5], ["Tl", "4d", 0, 0.5, 0.25], ["F", "4e", 0, 0, 0.2693], ["F", "8h", 0.1932, 0.353, 0]], "relaxed_in": "r²SCAN", "starting_structure": "a calculated one from the Open Quantum Materials Database"}, "ground_state": {"method": "r²SCAN", "program": "dft", "energy_above_hull_meV_per_atom": 17, "magnetic_order": "none"}, "notes_on_the_results": {"notes": ["Every transition is moved up by 0.83 eV, which makes the least direct gap 4.51 eV, as in HSE06. That is also its band gap.", "The transition across r²SCAN's least direct gap, at the zone-boundary point k = (0.5, 0.5, 0), is forbidden or nearly so: its Kane energy 2|p|²/m is under 0.01 eV. The first transition at that point whose mean Kane energy is 1 eV or more lies 0.44 eV higher.", "Some polarisation reaches 1 per μm at 4.65 eV, and at 4.75 eV all of them do, a spread of 0.10 eV. By axis, it is first reached at 4.75 eV across c and 4.65 eV along c.", "Up to 12 eV, the mean ε₂, smoothed by 0.1 eV, has peaks of 1.7 at 5.1 eV, 3.6 at 6.8 eV and 4.7 at 7.9 eV.", "Spin–orbit coupling, which is left out, narrows the least direct gap by 0.07 eV, and may move the onsets by as much.", "The remaining notes are on the crystal's structure and ground state.", "Another structure of this formula, one from Alexandria in space group P2_1/c, lies 10 meV per atom below the crystal."]}, "run_times": {"this_property": ["HSE06 single point with band energies (10 atoms, 3×3×3 k-mesh, bands at 5 k-points): 11 s on 16 vCPUs (Intel Xeon).", "r²SCAN single point with independent-particle optics (10 atoms, 108 k-points, 54-point k-mesh for the optics, 83 bands, k·p interpolation between the k-points): 31 s on 4 vCPUs (Intel Xeon).", "r²SCAN single point with independent-particle optics (10 atoms, 108 k-points, 1 k-point for the optics, 21 empty bands): 10 s on 4 vCPUs (Intel Xeon).", "Together these used 5.7 vCPU-minutes."]}}